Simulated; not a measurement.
{"formula": "Mg9In2Sn", "space_group": "P4/mmm", "property": "optical response and colour of a metal", "method": {"name": "r²SCAN", "program": "dft", "known_error": "In our tests on 21 metals, its reflectance near 633 nm missed the measured one by 4 percentage points in the median, but by 19 to 28 in copper, TiN and AuAl₂, and in an earlier test by 38 in VN."}, "notes": ["The spectrum is that of independent particles, without local fields or spin–orbit coupling. The free electrons' damping isn't calculated, but taken as 0.1 eV. The transitions between bands are smeared by 0.1 eV, and their lifetimes, which would smooth peaks and dips, are left out.", "A reflectance is a flat surface's at normal incidence, and the colour is that of its mirror reflection in daylight. They and ε are means over polarisations. The film is free-standing and has that mean ε, and the sunlight is AM1.5G. The sphere is far smaller than the wavelength, and a value for a range is a mean over photon energy.", "The lowest plasmon is taken as the first energy at which ε₁ rises through zero with an ε₂ under 2, or under 5 if that zero is sharp. The strongest peak of energy loss can lie far higher. Over 8 eV ε₁ often grazes zero, so the plasmon can be many eV wide, and another zero could have counted. Its energy hasn't been tested against measurement."], "values": {"unscreened_plasma_energy_of_free_electrons_eV": 6.98, "least_unscreened_plasma_energy_over_polarisations_eV": 6.66, "polarisation_of_plasmon_and_onset": "none, as they are those of the mean ε", "lowest_plasmon_eV": 11.73, "interband_onset_eV": null, "reflectance_percent": {"450 nm": 79, "550 nm": 79, "633 nm": 79, "650 nm": 79}, "permittivity_at_633_nm": {"ε1": -27, "ε2": 25}, "interband_ε2": {"0.5 eV": 49, "0.75 eV": 21, "1 eV": 41, "1.25 eV": 49, "1.5 eV": 38, "2 eV": 23, "3 eV": 8.3, "5 eV": 1.3}, "plasmonic_quality_−ε1/ε2_at_633_nm": 1.1, "colour_CIELAB": {"L*": 91, "a*": 1, "b*": 0, "C*": 1}, "sunlight_absorbed_by_an_opaque_piece_percent": 20, "daylight_through_a_10_nm_film_percent": 16, "width_of_hyperbolic_range_eV": 0.0, "absorption_of_a_small_sphere_in_water_um2_per_um3": {"400 to 700 nm": 8.1, "700 to 1350 nm": 2.6}, "mean_interband_ε2_from_800_to_2500_nm": 37}, "structure": {"cell": {"a": 4.464, "c": 13.385}, "sites": [["Mg", "1a", 0, 0, 0], ["Mg", "2e", 0, 0.5, 0.5], ["Mg", "2g", 0, 0, 0.334], ["Mg", "4i", 0, 0.5, 0.1687], ["In", "2h", 0.5, 0.5, 0.3346], ["Sn", "1c", 0.5, 0.5, 0]], "relaxed_in": "r²SCAN", "starting_structure": "a calculated one from the Alexandria database"}, "ground_state": {"method": "r²SCAN", "program": "dft", "energy_above_hull_meV_per_atom": 22, "magnetic_order": "none"}, "notes_on_the_results": {"notes": ["The free electrons' plasma energy is 6.98 eV (7.1 across c and 6.7 along c). With the transitions between bands, the lowest plasmon lies at 11.73 eV, where the mean ε₁ rises through zero and ε₂, with the free electrons' part, is 0.09.", "Up to 8 eV, the mean ε₂ of the transitions between bands has a local peak of 50 at 1.2 eV. It is already over 1 at 0.3 eV, the lowest energy that is looked at, so no onset is given. A clear window, in which it stays under 1 just above the plasmon, is looked for only where the plasmon lies under 5 eV.", "At 633 nm, depending on the polarisation, it reflects 78% across c and 81% along c, a contrast of 3 points.", "The absorption of a small sphere of it in water has no strong, clear peak between 0.5 and 5 eV, but rises to 132 μm² per μm³ by 5 eV. The sphere's plasmon needs ε₁ near −3.5 and a small ε₂."]}, "run_times": {"this_property": ["r²SCAN single point with independent-particle optics (12 atoms, 256 k-points, 128-point k-mesh for the optics, 147 bands, k·p interpolation between the k-points): 2.8 min on 4 vCPUs (AMD EPYC)."]}}